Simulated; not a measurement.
{"formula": "Ag2AlSnTe4", "space_group": "I-4", "property": "plasma frequency and Fermi velocity", "method": {"name": "r²SCAN+rVV10", "program": "The DFT code and BoltzTraP2 26.3.1", "known_error": "In our tests on 28 metals, its plasma frequencies missed the measured ones by 13% in the median and were mostly too high, most of all in the magnets Fe and FeSn, at 1.7 and 2.6 times the measured."}, "notes": ["BoltzTraP2 interpolated the bands from 118 irreducible k-points. The sums over the Fermi surface are at 300 K, without spin–orbit coupling. The plasma frequency is Drude's, unscreened. All electrons are taken to have one mean free path λ, which isn't calculated. Correlations that make electrons heavier are left out.", "These are the figures of the magnetic order that is given, and can change much with that order."], "caution": "The crystal's structure or ground state is in some doubt; see the notes after the results.", "structure": {"cell": {"a": 6.441, "c": 12.686}, "sites": [["Ag", "2a", 0, 0, 0], ["Ag", "2c", 0, 0.5, 0.25], ["Al", "2b", 0, 0, 0.5], ["Sn", "2d", 0, 0.5, 0.75], ["Te", "8g", 0.2272, 0.2512, 0.3843]], "relaxed_in": "r²SCAN+rVV10", "starting_structure": "a calculated one from the Alexandria database"}, "values": {"plasma_frequency_eV": 1.6, "rms_fermi_velocity_1e5_m_per_s": 2.33, "resistivity_times_mean_free_path_1e-16_ohm_m2": 48.7, "lowest_plasma_frequency_eV": 1.17, "highest_plasma_frequency_eV": 1.77, "resistivity_times_mean_free_path_along_best_axis_1e-16_ohm_m2": 40.7, "resistivity_times_mean_free_path_along_worst_axis_1e-16_ohm_m2": 80.6, "spin_polarisation_of_current_percent": -2}, "ground_state": {"method": "r²SCAN+rVV10", "program": "dft", "energy_above_hull_meV_per_atom": 96, "magnetic_order": "ferromagnetic", "kind_of_order_is_decided_in_this_method": false}, "notes_on_the_results": {"notes": ["The plasma frequency is 1.77 eV in the ab plane and 1.17 along c, with a root mean square of 1.60.", "The resistivity times λ is 40.7 × 10⁻¹⁶ Ω m² in the ab plane and 80.6 along c, with a harmonic mean of 48.7.", "The mean plasma frequency is 1.12 eV for the majority spin and 1.14 eV for the minority spin, which add in squares. In these sums the two spins have 0.26 and 0.33 states per eV and atom, with root-mean-square velocities of 2.47 and 2.22 × 10⁵ m/s. With one relaxation time, the current's spin polarisation is 2%, in favour of the minority spin.", "The remaining notes are on the crystal's structure and ground state.", "The magnetic order is undecided, since no order with opposed spins was tried. DFT often gives a metal weak moments that the real one lacks, so this one's may not be real."]}, "run_times": {"this_property": ["r²SCAN+rVV10 single point with band energies, 3 runs (8 atoms, 432 k-points, spin-polarised): from 29 s (bands at 48 k-points) to 67 s (bands at 320 k-points) on 16 vCPUs (AMD EPYC), summing to 2.2 min.", "BoltzTraP2, band interpolation and Boltzmann transport, 2 runs (8 atoms, 2 bands): 2 s (48 irreducible k-points) and 2 s (118 irreducible k-points) on 4 vCPUs (AMD EPYC).", "Together these used 36 vCPU-minutes."]}}